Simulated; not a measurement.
{"formula": "Y3PdO6", "space_group": "R-3", "property": "orbital make-up of the electronic states", "method": {"name": "r²SCAN, with Löwdin's projections of the states", "program": "our DFT code", "known_error": "In our tests on 61 crystals, our DFT code and VASP agreed within 0.05 eV on a centre and 1 point on a share nine times in ten, but another choice of orbitals often changes a share by 10 to 60% of itself, and typically moves a centre by 0.1 eV, or by 0.3 for an early metal's d and 0.7 for a metal's p."}, "notes": ["Our DFT code projects the states on free atoms' orbitals, made orthogonal by Löwdin's method, and our own script averages over energy, so counts and shares are approximate.", "A shell's centre is the mean energy of the middle 80% of its filled states, over all its element's atoms, and its marks are the means around their 10% and 90% points. Its count includes its share of the bonds, so a formally empty shell has one too.", "What a shell has below the lowest energy that is counted, as in the 2s bands of N, O and F, is left out, so its count can be short.", "Energies are from the valence-band top, and states are counted down to −12 eV. A shell may have gaps between its marks, so its centre is a mean and needn't be a level. Weight in a distant band can pull a mark far out, and the centre too.", "The shares of the highest filled and the lowest empty state are means over any states that are degenerate with them. Those within 0.3 eV can differ, since a flatter band nearby can outweigh that state.", "The rest of the states lies in shells that aren't named, such as most elements' outer s, or in no orbital, as between the atoms. Most metals' empty p shells aren't projected on, so their neighbours' counts and shares take in part of that weight.", "The d shell of Y is wide enough to take in part of the neighbours' states, so its weight in the filled states can be too high.", "The remaining notes are on the crystal's structure and ground state.", "r²SCAN can choose the wrong magnetic order, or give one to a crystal that really has none."], "caution": "The crystal's structure or ground state is in some doubt; see the notes after the results.", "values": {"filled_shells": {"Y 4d": {"electrons_per_atom": 1.2, "centre_eV": -3.42, "lower_mark_eV": -5.1, "upper_mark_eV": -1.8}, "Pd 4d": {"electrons_per_atom": 8.2, "centre_eV": -3.21, "lower_mark_eV": -6.0, "upper_mark_eV": -0.7}, "O 2p": {"electrons_per_atom": 4.9, "centre_eV": -2.97, "lower_mark_eV": -5.0, "upper_mark_eV": -1.5}}, "shares_within_0.3_eV_of_the_valence_band_top_percent": {"O 2p": 49, "Pd 4d": 41, "Y 4d": 5, "the rest": 5}, "shares_within_0.3_eV_of_the_conduction_band_bottom_percent": {"O 2p": 45, "Pd 4d": 41, "Y 4d": 6, "the rest": 8}, "shares_of_the_highest_filled_state_percent": {"O 2p": 50, "Pd 4d": 41, "Y 4d": 4, "the rest": 5}, "shares_of_the_lowest_empty_state_percent": {"O 2p": 42, "Pd 4d": 41, "Y 4d": 8, "the rest": 8}}, "structure": {"cell": {"a": 9.504, "c": 10.855}, "sites": [["Y", "18f", 0.044, 0.268, 0.2044], ["Pd", "3a", 0, 0, 0], ["Pd", "3b", 0, 0, 0.5], ["O", "18f", 0.0286, 0.2272, 0.4039], ["O", "18f", 0.0291, 0.1804, 0.8845]], "relaxed_in": "r²SCAN", "starting_structure": "a calculated one from the Alexandria database"}, "ground_state": {"method": "r²SCAN", "program": "our DFT code", "energy_above_hull_meV_per_atom": 87, "magnetic_order": "antiferromagnetic", "kind_of_order_is_decided_in_this_method": false}, "notes_on_the_results": {"notes": ["The remaining notes are on the crystal's structure and ground state.", "The magnetic order is undecided, since the lowest states are too close to rank with confidence.", "The gap depends on the order: in r²SCAN and on the same k-points, another state, with a net moment of 1.0 μB per formula unit, has a gap that is 0.08 eV narrower.", "Without a U, the gap in r²SCAN of a compound with moments on an open d shell can be several times too narrow."]}, "run_times": {"this_property": ["Our DFT code, r²SCAN single point with density of states (40 atoms, 4×4×4 k-mesh, 8×8×8 k-mesh for the density of states, spin-polarised): 1.8 min on 16 vCPUs (AMD EPYC)."]}}